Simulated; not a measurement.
{"formula": "Fr2EuAgF6", "space_group": "Fm-3m", "property": "Bader charges", "method": {"name": "r²SCAN, with Bader's analysis of the density", "program": "our DFT code", "known_error": "In our tests on over 100 crystals, our DFT code's and VASP's mean charges of an element differed by 0.01 e in the median, and by about 0.3 e at most, in perchlorates, where our DFT code's match a calculation with all the electrons."}, "notes": ["A Bader charge is not an oxidation state: in a salt it's usually smaller, and in an alloy it also counts how the atoms share the space.", "Our own script averages the atoms' charges, and gives any maximum of the density on a bond between two like atoms of a non-metal or metalloid to those atoms.", "The values leave out spin–orbit coupling.", "The remaining notes are on the crystal's structure and ground state.", "Nearly all the compounds of Fr from which the hull is built are copies of like elements' compounds, so a missing competing phase is likelier than usual.", "r²SCAN puts Eu's filled 4f levels too high, which narrows the gap of a compound of divalent Eu or closes it, and its volume can be 5% too small. It also binds trivalent Eu too weakly, by about 0.6 eV for each Eu atom beyond its usual error, in our test against measurement.", "Beside the open 4f shell of trivalent Ce, Eu or Yb, the gap in r²SCAN usually opens at the 4f levels, and was 4 to 8 times too narrow in our tests on five oxides.", "r²SCAN can choose the wrong magnetic order, or give one to a crystal that really has none."], "caution": "The crystal's structure or ground state is in some doubt; see the notes after the results.", "structure": {"cell": {"a": 9.35}, "sites": [["Fr", "8c", 0.25, 0.25, 0.25], ["Ag", "4a", 0, 0, 0], ["Eu", "4b", 0.5, 0.5, 0.5], ["F", "24e", 0.2608, 0, 0]], "relaxed_in": "r²SCAN", "starting_structure": "a guess, made by putting other elements into another crystal's structure, with its cell estimated from like compounds, by learned potentials and a fit to DFT's volumes"}, "values": {"mean_charges_e": {"Fr": 0.93, "Ag": 0.83, "Eu": 2.2, "F": -0.82}, "mean_basin_volumes_Å3": {"Fr": 37.6, "Ag": 18.9, "Eu": 15.0, "F": 15.9}}, "ground_state": {"method": "r²SCAN", "program": "our DFT code", "energy_above_hull_meV_per_atom": 0, "magnetic_order": "antiferromagnetic", "kind_of_order_is_decided_in_this_method": false}, "notes_on_the_results": {"notes": ["The remaining notes are on the crystal's structure and ground state.", "Its Eu has a moment of about 6 μB, which marks it as trivalent, or nearly so. The real trivalent ion has no moment in its ground state, since its orbital moment, which is left out here, cancels its spin. r²SCAN also puts its one empty majority-spin 4f level at or just above the Fermi level, which closes any real gap or makes it far too narrow.", "The magnetic order is undecided, since the lowest states are too close to rank with confidence.", "A distortion to a lower symmetry strains the crystal by up to 0.4% and shifts atoms by up to 0.03 Å, which is averaged out in the structure that is given."]}, "run_times": {"this_property": ["Our DFT code, r²SCAN single point with Bader charges (20 atoms, 96 k-points, spin-polarised): 28 s on 16 vCPUs (AMD EPYC)."]}}